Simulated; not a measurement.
{"formula": "Ag2MnCr2Se6", "space_group": "C2/m", "property": "band gap and magnetic moments under pressure", "method": {"name": "r²SCAN, from cells of slightly less and more volume with the shape and atoms relaxed, at 0 K", "program": "dft", "known_error": "In our tests of r²SCAN on nine mostly stiff crystals without moments, the gap's dE/d ln V was on average 1.0 eV from the measured one and its dE/dP 7 meV per GPa, though a soft crystal's error per GPa can be many times that, and those tests say nothing of a magnet's slopes."}, "notes": ["The remaining notes are on the crystal's structure and ground state.", "r²SCAN can choose the wrong magnetic order, or give one to a crystal that really has none."], "caution": "Some of these results are doubtful; see the notes after them.", "structure": {"cell": {"a": 6.359, "b": 11.011, "c": 6.921, "beta": 77.66}, "sites": [["Ag", "4g", 0, 0.1407, 0], ["Mn", "2c", 0, 0, 0.5], ["Cr", "4h", 0, 0.3322, 0.5], ["Se", "4i", 0.2812, 0, 0.7033], ["Se", "8j", 0.2113, 0.1667, 0.2934]], "relaxed_in": "r²SCAN", "starting_structure": "a calculated one from the Alexandria database"}, "values": {"gap_slope_with_pressure_meV_per_GPa": null, "gap_slope_with_log_volume_eV": null, "least_direct_gap_slope_with_log_volume_eV": null, "log_moment_slope_with_log_volume": null, "hydrostatic_bulk_modulus_GPa": null}, "ground_state": {"method": "r²SCAN", "program": "dft", "energy_above_hull_meV_per_atom": 31, "band_gap_eV": 0.17, "magnetic_order": "antiferromagnetic"}, "notes_on_the_results": {"notes": ["Under pressure the cell's shape doesn't follow smoothly, so the numbers that follow may be far off, and don't count as results. With 1% less and more volume (steps of 0.01 in ln V), and the shape and atoms relaxed, in the same magnetic order, the pressure changes by −0.50 and −0.33 GPa, which is a bulk modulus of −8.6 GPa. Each 1% of volume changes a by −0.03%, b by 0.09% and c by 0.24%, and the angles too. The r²SCAN gap changes by −104 meV when squeezed and by +60 meV when stretched. Those make no single slope. The squeezed side alone gives a dE/d ln V of 10.39 eV and the stretched side 5.98, and neither counts as a result. The least direct gap changes by −125 meV when squeezed and by +88 meV when stretched. Those make no single slope. The squeezed side alone gives a dE/d ln V of 12.46 eV and the stretched side 8.77, and neither counts as a result. The integral of the spin density's size, which is 1.03 μB per atom, changes by +0.42% when squeezed and by −0.26% when stretched, so d ln m/d ln V is −0.34.", "Its elastic constants didn't settle whether the structure is mechanically stable, and these results are for it with its symmetry kept.", "The remaining notes are on the crystal's structure and ground state.", "The crystal's relaxation moved far from the starting structure.", "Calculated moments can open a gap as narrow as this crystal's in one that is really a metal, as r²SCAN's do in TaSe₂, though a real gap may also be wider."]}, "run_times": {"this_property": ["r²SCAN relaxation in a fixed cell, 9 runs (22 atoms, 108 k-points, spin-polarised): from 2.2 min to 5.8 min (both of those: 4 steps) on 16 vCPUs (Intel Xeon), summing to 32 min.", "r²SCAN single point with band energies, 3 runs (22 atoms, 108 k-points, spin-polarised): from 2.0 min (bands at 98 k-points) to 2.8 min (bands at 147 k-points) on 16 vCPUs (Intel Xeon), summing to 7.5 min.", "Together these used 10 vCPU-hours."]}}